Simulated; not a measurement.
{"formula": "ScRh2Cu", "space_group": "P4/mmm", "property": "plasma frequency and Fermi velocity", "method": {"name": "r²SCAN", "program": "The DFT code and BoltzTraP2 26.3.1", "known_error": "In our tests on 28 metals, its plasma frequencies missed the measured ones by 13% in the median and were mostly too high, most of all in the magnets Fe and FeSn, at 1.7 and 2.6 times the measured."}, "notes": ["BoltzTraP2 interpolated the bands from 320 irreducible k-points. The sums over the Fermi surface are at 300 K, without spin–orbit coupling. The plasma frequency is Drude's, unscreened. All electrons are taken to have one mean free path λ, which isn't calculated. Correlations that make electrons heavier are left out.", "These are the figures of the magnetic order that is given, and can change much with that order."], "caution": "The crystal's structure or ground state is in some doubt; see the notes after the results.", "structure": {"cell": {"a": 3.971, "c": 3.644}, "sites": [["Sc", "1a", 0, 0, 0], ["Rh", "2e", 0, 0.5, 0.5], ["Cu", "1c", 0.5, 0.5, 0]], "relaxed_in": "r²SCAN", "starting_structure": "a calculated one from the Alexandria database"}, "values": {"plasma_frequency_eV": 5.07, "rms_fermi_velocity_1e5_m_per_s": 3.72, "resistivity_times_mean_free_path_1e-16_ohm_m2": 8.12, "lowest_plasma_frequency_eV": 4.52, "highest_plasma_frequency_eV": 5.33, "resistivity_times_mean_free_path_along_best_axis_1e-16_ohm_m2": 7.3, "resistivity_times_mean_free_path_along_worst_axis_1e-16_ohm_m2": 10.5, "spin_polarisation_of_current_percent": -3}, "ground_state": {"method": "r²SCAN", "program": "dft", "energy_above_hull_meV_per_atom": 37, "magnetic_order": "ferromagnetic"}, "notes_on_the_results": {"notes": ["The plasma frequency is 5.33 eV in the ab plane and 4.52 along c, with a root mean square of 5.07.", "The resistivity times λ is 7.30 × 10⁻¹⁶ Ω m² in the ab plane and 10.5 along c, with a harmonic mean of 8.12.", "The mean plasma frequency is 3.53 eV for the majority spin and 3.64 eV for the minority spin, which add in squares. In these sums the two spins have 0.26 and 0.76 states per eV and atom, with root-mean-square velocities of 5.11 and 3.10 × 10⁵ m/s. With one relaxation time, the current's spin polarisation is 3%, in favour of the minority spin.", "The remaining notes are on the crystal's structure and ground state.", "DFT often gives a metal weak moments that the real one lacks, so this one's may not be real."]}, "run_times": {"this_property": ["r²SCAN single point with band energies, 3 runs (4 atoms, 3,600 k-points, spin-polarised): from 11 s (bands at 135 k-points) to 14 s (bands at 320 k-points) on 16 vCPUs (AMD EPYC), summing to 39 s.", "BoltzTraP2, band interpolation and Boltzmann transport, 2 runs (4 atoms, 10 bands): 12 s (135 irreducible k-points) and 15 s (320 irreducible k-points) on 4 vCPUs (Intel Xeon).", "Together these used 12 vCPU-minutes."]}}